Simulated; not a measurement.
{"formula": "C14H14Cl2N4Pb", "space_group": "P2/c", "property": "spin–orbit splittings at the band edges", "method": {"name": "r²SCAN with spin–orbit coupling", "program": "dft", "known_error": "In our tests on 11 semiconductors with no atom heavier than tellurium, r²SCAN's split-off energies were typically 5% under the measured ones (in Carrier and Wei, arXiv:cond-mat/0403409), while its gaps are usually too narrow, and its spin splittings have had only one test against measurement (Sakano et al., arXiv:1205.3005)."}, "notes": ["The bands, and so the gap, were made self-consistent with spin–orbit coupling, with no atom moved.", "The crystal has an inversion, which with time reversal keeps every level twofold, so no band's spins are split.", "Coordinates of k are in the reciprocal axes of the conventional cell.", "The remaining notes are on the crystal's structure and ground state.", "Without spin–orbit coupling, the gap in r²SCAN+rVV10 of a halide of Tl or Pb is typically about 10% too narrow."], "values": {"r²SCAN_gap_without_the_coupling_eV": 2.06, "r²SCAN_gap_with_the_coupling_eV": 2.04, "valence_top_at": "near k = (0, 0.21, 0)", "conduction_bottom_at": "Γ", "valence_spin_splitting_meV": 0, "valence_spin_splitting_coefficient_α_eV_Å": 0, "conduction_spin_splitting_meV": 0, "conduction_spin_splitting_coefficient_α_eV_Å": 0}, "structure": {"cell": {"a": 12.891, "b": 4.008, "c": 15.9, "beta": 97.18}, "sites": [["Pb", "2e", 0, 0.0159, 0.25], ["C", "4g", 0.1484, 0.0441, 0.0837], ["C", "4g", 0.22, 0.0201, 0.5276], ["C", "4g", 0.2522, 0.2118, 0.6928], ["C", "4g", 0.312, 0.191, 0.5559], ["C", "4g", 0.3281, 0.2849, 0.6415], ["C", "4g", 0.3666, 0.1568, 0.4072], ["C", "4g", 0.3875, 0.276, 0.4968], ["N", "4g", 0.1634, 0.0511, 0.6648], ["N", "4g", 0.4658, 0.4592, 0.5281], ["H", "4g", 0.0762, 0.1764, 0.0628], ["H", "4g", 0.2017, 0.0612, 0.9627], ["H", "4g", 0.2607, 0.2877, 0.7589], ["H", "4g", 0.293, 0.2636, 0.3771], ["H", "4g", 0.3566, 0.1138, 0.9058], ["H", "4g", 0.3982, 0.4185, 0.6662], ["H", "4g", 0.4304, 0.2248, 0.372], ["Cl", "4g", 0.0955, 0.4734, 0.8635]], "relaxed_in": "r²SCAN+rVV10", "starting_structure": "a measured one from the Crystallography Open Database"}, "ground_state": {"method": "r²SCAN+rVV10", "program": "dft", "energy_above_hull_meV_per_atom": 223, "magnetic_order": "none"}, "notes_on_the_results": {"notes": ["Without the coupling, neither edge is a threefold level that lies clear of the other bands, so no split-off energy is given."]}, "run_times": {"this_property": ["r²SCAN single point, 2 runs (70 atoms): 12 s (12 k-points) and 24 s (60 k-points) on 16 vCPUs (AMD EPYC).", "r²SCAN single point with band energies, 3 runs (70 atoms, 12 k-points): from 13 s (bands at 9 k-points) to 30 s (bands at 53 k-points) on 16 vCPUs (AMD EPYC), summing to 64 s.", "r²SCAN+SOC single point with band energies (70 atoms, 12 k-points, with a search for the band edges over many further k-points): 62 s on 16 vCPUs (AMD EPYC).", "Together these used 43 vCPU-minutes."]}}